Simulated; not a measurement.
{"formula": "Mg30ZnNiO32", "space_group": "P4/mmm", "property": "effective masses", "method": {"name": "r²SCAN+U without spin–orbit coupling or phonons, as the bare bands' conductivity masses, averaged over each edge's carriers at 300 K", "program": "The DFT code and BoltzTraP2 26.3.1"}, "notes": ["A carrier's mass is the harmonic mean over directions.", "The distance to the next band is the least at one k-point, among the states within 0.1 eV of the edge.", "A density-of-states mass is that of one band with both spins which would hold as many carriers.", "The moments are held in their order, which a real crystal may have lost at 300 K. Another order, even of nearly the same energy, can halve or double a heavy mass.", "Values are capped at 50 mₑ. A heavier mass is only rough, and the interpolation's noise can make it far too light.", "The calculated cell is nearly 32 copies of a smaller one. That folds the bands, so the next band can be the same one, brought from another wavevector.", "These masses can depend strongly on the U, and with the same U two codes differed by a quarter in one of our tests. Real carriers in such a crystal may hop as small polarons, which are left out.", "The remaining notes are on the crystal's structure and ground state.", "In our tests on oxides of divalent Mn or Ni, the gap in r²SCAN with a U was mostly too narrow, by up to 1.8 eV.", "r²SCAN+U can choose the wrong magnetic order, or give one to a crystal that really has none."], "caution": "Some of these results are doubtful; see the notes after them.", "values": {"electron_mass_mₑ": 28, "electron_masses_by_direction_mₑ": {"in the ab plane": "over 50", "along c": 10}, "electron_density_of_states_mass_mₑ": 8.8, "effective_density_of_conduction_states_at_300_K_per_cm3": 6.5e+20, "distance_to_the_next_conduction_band_of_its_spin_eV": 0.02, "distance_to_the_conduction_bottom_of_the_other_spin_eV": 0.66, "hole_mass_mₑ": 1.9, "hole_masses_by_direction_mₑ": {"in the ab plane": 14, "along c": 0.7}, "hole_density_of_states_mass_mₑ": 2.3, "effective_density_of_valence_states_at_300_K_per_cm3": 9e+19, "distance_to_the_next_valence_band_of_its_spin_eV": 0.3, "distance_to_the_valence_top_of_the_other_spin_eV": 0.66}, "structure": {"cell": {"a": 8.41, "c": 8.413}, "sites": [["Mg", "1a", 0, 0, 0], ["Mg", "1b", 0, 0, 0.5], ["Mg", "2e", 0, 0.5, 0.5], ["Mg", "2f", 0, 0.5, 0], ["Mg", "4j", 0.2502, 0.2502, 0], ["Mg", "4k", 0.2506, 0.2506, 0.5], ["Mg", "8s", 0.2502, 0, 0.2501], ["Mg", "8t", 0.2507, 0.5, 0.2505], ["Zn", "1c", 0.5, 0.5, 0], ["Ni", "1d", 0.5, 0.5, 0.5], ["O", "2g", 0, 0, 0.2501], ["O", "2h", 0.5, 0.5, 0.2517], ["O", "4i", 0, 0.5, 0.2503], ["O", "4l", 0.2499, 0, 0], ["O", "4m", 0.2501, 0, 0.5], ["O", "4n", 0.2475, 0.5, 0], ["O", "4o", 0.2487, 0.5, 0.5], ["O", "8r", 0.2504, 0.2504, 0.25]], "relaxed_in": "r²SCAN+U (U = 2.4 eV on Ni)", "starting_structure": "a calculated one from the Materials Project"}, "ground_state": {"method": "r²SCAN+U", "program": "dft", "energy_above_hull_meV_per_atom": 3, "magnetic_order": "ferromagnetic", "kind_of_order_is_decided_in_this_method": false}, "notes_on_the_results": {"notes": ["Electrons: 180 mₑ in the ab plane and 10.5 along c, with a harmonic mean of 28.1. Their density-of-states mass, that of one band with both spins which would hold as many carriers as all their valleys do, is 8.76 mₑ. At the edge's own wavevector, the next band of its spin lies 0.11 eV higher. Among the states within 0.1 eV of the edge, that vertical distance falls to about 0.02 eV. The other spin's edge lies about 0.66 eV higher.", "The remaining notes are on the crystal's structure and ground state.", "The magnetic order is undecided, since the lowest states are too close to rank with confidence. The spins lie 8.4 Å or more apart and hardly couple, so they would be paramagnetic at all but the lowest temperatures."], "on_the_method": {"known_error": "We have no test on magnets or on bands as narrow as its electrons', whose masses depend strongly on the functional and the U, and whose real carriers often hop as small polarons."}}, "run_times": {"this_property": ["r²SCAN+U single point with band energies, 7 runs (64 atoms, 96 k-points, spin-polarised): from 52 s (bands at 18 k-points) to 7.2 min (bands at 160 k-points) on 16 vCPUs (Intel Xeon), summing to 29 min.", "BoltzTraP2, band interpolation and Boltzmann transport (64 atoms, 4 bands, 320 irreducible k-points): 2 s on 4 vCPUs (Intel Xeon).", "Together these used 7.8 vCPU-hours."]}}